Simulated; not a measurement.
{"formula": "C9H16O3", "space_group": "P2_1", "property": "orbital make-up of the electronic states", "method": {"name": "r²SCAN+rVV10, with Löwdin's projections of the states", "program": "our DFT code", "known_error": "In our tests on 61 crystals, our DFT code and VASP agreed within 0.05 eV on a centre and 1 point on a share nine times in ten, but another choice of orbitals often changes a share by 10 to 60% of itself, and typically moves a centre by 0.1 eV, or by 0.3 for an early metal's d and 0.7 for a metal's p."}, "notes": ["Our DFT code projects the states on free atoms' orbitals, made orthogonal by Löwdin's method, and our own script averages over energy, so counts and shares are approximate.", "A shell's centre is the mean energy of the middle 80% of its filled states, over all its element's atoms, and its marks are the means around their 10% and 90% points. Its count includes its share of the bonds, so a formally empty shell has one too.", "Energies are from the valence-band top, and states are counted down to −12 eV. A shell may have gaps between its marks, so its centre is a mean and needn't be a level. Weight in a distant band can pull a mark far out, and the centre too.", "The shares of the highest filled and the lowest empty state are means over any states that are degenerate with them. Those within 0.3 eV can differ, since a flatter band nearby can outweigh that state.", "The rest of the states lies in shells that aren't named, such as most elements' outer s, or in no orbital, as between the atoms.", "The remaining notes are on the crystal's structure and ground state.", "In a crystal of molecules, the gap in r²SCAN+rVV10 was typically 35 to 45% narrower than by G₀W₀ in our tests."], "caution": "Some of these results are doubtful; see the notes after them.", "values": {"filled_shells": {"C 2p": {"electrons_per_atom": 2.9, "centre_eV": -4.16, "lower_mark_eV": -8.5, "upper_mark_eV": -1.6}, "H 1s": {"electrons_per_atom": 0.7, "centre_eV": -4.6, "lower_mark_eV": -10.4, "upper_mark_eV": -1.8}, "O 2p": {"electrons_per_atom": 4.6, "centre_eV": -3.37, "lower_mark_eV": -8.2, "upper_mark_eV": -0.3}}, "shares_within_0.3_eV_of_the_valence_band_top_percent": {"O 2p": 64, "C 2p": 26, "H 1s": 7, "the rest": 3}, "shares_within_0.3_eV_of_the_conduction_band_bottom_percent": {"C 2p": 55, "O 2p": 31, "H 1s": 7, "the rest": 7}, "shares_of_the_highest_filled_state_percent": {"O 2p": 64, "C 2p": 26, "H 1s": 8, "the rest": 3}, "shares_of_the_lowest_empty_state_percent": {"C 2p": 55, "O 2p": 31, "H 1s": 5, "the rest": 9}}, "structure": {"cell": {"a": 4.633, "b": 11.45, "c": 8.56, "beta": 101.23}, "sites": [["C", "2a", 0.0754, 0, 0.163], ["C", "2a", 0.0789, 0.4388, 0.7182], ["C", "2a", 0.0701, 0.6032, 0.1035], ["C", "2a", 0.0956, 0.4892, 0.012], ["C", "2a", 0.1509, 0.128, 0.2031], ["C", "2a", 0.2089, 0.6948, 0.0162], ["C", "2a", 0.211, 0.5974, 0.2784], ["C", "2a", 0.2422, 0.1578, 0.3776], ["C", "2a", 0.3535, 0.2827, 0.4047], ["H", "2a", 0.0013, 0.4182, 0.0717], ["H", "2a", 0.067, 0.9321, 0.3981], ["H", "2a", 0.0572, 0.1427, 0.4374], ["H", "2a", 0.0944, 0.534, 0.3386], ["H", "2a", 0.1646, 0.123, 0.9096], ["H", "2a", 0.1444, 0.3504, 0.7576], ["H", "2a", 0.1815, 0.3445, 0.3541], ["H", "2a", 0.2015, 0.6822, 0.3351], ["H", "2a", 0.2867, 0.957, 0.1671], ["H", "2a", 0.2774, 0.485, 0.7027], ["H", "2a", 0.3271, 0.155, 0.1423], ["H", "2a", 0.4147, 0.096, 0.4293], ["H", "2a", 0.4195, 0.3017, 0.5316], ["H", "2a", 0.4409, 0.571, 0.2937], ["H", "2a", 0.4427, 0.3908, -0.0019], ["H", "2a", 0.542, 0.2979, 0.3476], ["O", "2a", 0.1032, 0.7028, 0.86], ["O", "2a", 0.4026, 0.4713, 0.0241], ["O", "2a", 0.4151, 0.7568, 0.0762]], "relaxed_in": "r²SCAN+rVV10", "starting_structure": "a measured one from the Crystallography Open Database"}, "ground_state": {"method": "r²SCAN+rVV10", "program": "our DFT code", "energy_above_hull_meV_per_atom": 113, "magnetic_order": "none"}, "notes_on_the_results": {"notes": ["What a shell has below the lowest energy that is counted, as in the 2s bands of N, O and F, is left out, so its count can be short. That limit may run through a band here, so the marks and centres of H 1s may depend on it.", "The remaining notes are on the crystal's structure and ground state.", "Its volume ends 6% smaller than in the measured structure from which it began. The calculation leaves out thermal and zero-point expansion."]}, "run_times": {"this_property": ["Our DFT code, r²SCAN+rVV10 single point with density of states (56 atoms, 54 k-points, 420-point k-mesh for the density of states): 2.2 min on 16 vCPUs (AMD EPYC)."]}}